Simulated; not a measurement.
{"formula": "PbIn2I2Br2", "space_group": "C2/m", "property": "relaxed structure and formation energy", "method": {"name": "r²SCAN+rVV10", "program": "dft", "known_error": "On layered crystals in our tests, it missed measured formation enthalpies by 0.08 eV per atom and volumes by 1.9% on average. Its competing phases and elements may have used any of our builds. Put on one zero, their energies agreed within 0.13 meV per atom in nine of ten, but about one magnetic run in fifty ended in another state."}, "notes": ["A learned potential took the relaxation's first steps, and DFT finished it. No distortion of lower symmetry was looked for, except any that an order of spins or orbitals brings, so the crystal may be unstable against one.", "The values with spin–orbit coupling rest on a further run, with no atom moved. All the others leave it out. In our tests on four compounds of Pb, formation energies lay 0.12 eV per atom below measured enthalpies on average without the coupling, and 0.03 below with it.", "The hull is built from a list of measured and predicted phases of these elements, in the same method. Most of those were relaxed by a learned potential and then loosely by DFT, which in a few left the potential's cell as it was.", "Without spin–orbit coupling, which lowers free atoms of Tl, Pb, Bi and Po, the cohesive energy is too high.", "The formation energy is relative to fcc Pb, fcc In, solid I₂ and solid Br₂.", "Our list of phases has no other structure of this formula, so none was compared.", "Without spin–orbit coupling, the gap in r²SCAN+rVV10 of a compound of Pb, Bi or Po can be far wider than the real one, as it is in PbTe and Bi₂Te₃.", "With spin–orbit coupling a gap in r²SCAN+rVV10 is usually too narrow, so it needn't be nearer the real one than the gap without."], "structure": {"cell": {"a": 15.891, "b": 4.448, "c": 7.974, "beta": 112.04}, "sites": [["Pb", "2a", 0, 0, 0], ["In", "4i", 0.129, 0, 0.5661], ["I", "4i", 0.2141, 0, 0.2324], ["Br", "4i", 0.4821, 0, 0.2426]], "relaxed_in": "r²SCAN+rVV10", "before_relaxation": {"source": "a calculated one from the Alexandria database", "space_group": "C2/m", "cell": {"a": 16.276, "b": 4.484, "c": 8.35, "beta": 112.97}, "sites": [["Pb", "2a", 0, 0, 0], ["In", "4i", 0.1298, 0, 0.5619], ["I", "4i", 0.2117, 0, 0.2442], ["Br", "4i", 0.4812, 0, 0.2362]]}}, "values": {"formation_energy_eV_per_atom": -0.703, "energy_above_hull_meV_per_atom": 48, "cohesive_energy_eV_per_atom": 2.74, "band_gap_eV": 1.65, "gap_is_direct": false, "least_direct_gap_eV": 1.75, "density_g_per_cm3": 5.41, "volume_Å3_per_atom": 37.32, "magnetic_order": "none", "formation_energy_with_spin_orbit_eV_per_atom": -0.658, "band_gap_with_spin_orbit_eV": 1.44, "least_direct_gap_with_spin_orbit_eV": 1.48, "dimensions_of_bonding": 2, "is_polar": false, "nearest_neighbours_Å": {"Pb–Br": 3.03, "Pb–I": 3.21, "In–I": 3.28}, "neighbours": {"Pb": "4 Br at 3.03 Å and 2 I at 3.21 Å [PbBr₄I₂ octahedron, angles 86 to 94°]", "In": "3 I (2 at 3.28 and 1 at 3.41 Å) [InI₃ trigonal pyramid]", "I": "1 Pb at 3.21 Å and 3 In (2 at 3.28 and 1 at 3.41 Å)", "Br": "2 Pb at 3.03 Å (94° apart)"}, "shortest_distances_of_other_pairs_Å": {"In–Br": 3.52, "In–In": 3.83}, "lowest_mixture_of_other_formulas": [{"formula": "InI", "space_group": "Cmcm", "share_of_atoms": 0.476, "formation_energy_eV_per_atom": -0.522, "structure_is_from": "the Materials Project"}, {"formula": "Pb2InBr5", "space_group": "P2_1/c", "share_of_atoms": 0.381, "formation_energy_eV_per_atom": -0.985, "structure_is_by_analogy": true}, {"formula": "PbIBr", "space_group": "Pnma", "share_of_atoms": 0.143, "formation_energy_eV_per_atom": -0.896, "structure_is_from": "the Materials Project"}], "energy_above_that_mixture_meV_per_atom": 48}, "notes_on_the_results": {"notes": ["Through its 2 I and 4 Br, Pb shares edges with 2 Pb, and corners with 6 In. Through its 3 I, In shares edges with 2 In, and corners with 3 Pb and 2 In (In–I–In 85°).", "The strongest bonds, judged by their lengths, form layers, and the shortest contact between those is In–Br at 3.52 Å.", "No moments survive from a start with parallel spins.", "The band gap is indirect, from a point near k = (0.22, 0.09, 0.31) to Γ. The least direct gap lies at a point near k = (0.26, 0, 0.22). Here k is in the reciprocal axes of the conventional cell."]}, "run_times": {"relaxation_and_ground_state": ["The learned potential PET-MAD, first guess at the structure, which DFT may not use (7 atoms): 10 s on 4 vCPUs (AMD EPYC).", "r²SCAN+rVV10 single point, 2 runs (7 atoms): 10 s (24 k-points) and 20 s (36 k-points, spin-polarised) on 4 vCPUs (Intel Xeon).", "r²SCAN+rVV10 relaxation (7 atoms, 36 k-points, 8 steps): 27 s on 4 vCPUs (Intel Xeon).", "r²SCAN+rVV10 relaxation (7 atoms, 160 k-points, 6 steps): 13 s on 16 vCPUs (AMD EPYC).", "r²SCAN+rVV10 single point with band energies (7 atoms, 36 k-points, bands at 101 k-points): 7 s on 16 vCPUs (Intel Xeon).", "r²SCAN+rVV10 single point with band energies, 2 runs (7 atoms, 36 k-points): 5 s (bands at 10 k-points) and 8 s (bands at 53 k-points) on 4 vCPUs (AMD EPYC).", "r²SCAN+rVV10+SOC single point with band energies, 2 runs (7 atoms, 24 k-points): 8 s (bands at 11 k-points) and 16 s (with a search for the band edges over many further k-points) on 16 vCPUs (Intel Xeon).", "Together these used 17 vCPU-minutes."]}}